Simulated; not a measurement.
{"material": "amorphous SiO₂/largely crystalline HfO₂ with an oxide layer of 75% Be and 25% Y", "family": "dipole layers between amorphous silica and largely crystalline hafnia", "design": {"dopant": "Be", "codopant": "Y", "share": 25}, "added_cations_1e14_per_cm2": {"Be": 5.44, "Y": 1.81}, "method": "Learned potentials made this structure. NEP89 quenched the two films, and PET-MAD relaxed them, and then, with every mass set to 25 u, melted the middle of the stack at 5000 K, held it at 3200 K for 4.5 ps, cooled it to 1400 K in 9 ps and then to 100 K, and relaxed it. r²SCAN at 500 eV (PAW, Γ point, dipole correction) then relaxed it for up to 12 steps, towards 0.12 eV/Å. Atoms tagged 0 stayed where the potentials put them, and those tagged 2 moved as one body. The undoped stacks' and crystalline oxides' values were calculated beforehand in the DFT code, with the same PAW files. A threshold shift is the vacuum step of a blank, which is the same stack with a layer of HfO₂, less this stack's.", "check_against_measurements": "This method missed its check: for six elements, differences between mean shifts were 0.32 V off, where 0.25 was allowed and predicting no change gives 0.44. That supports a large change's direction, and not its size. The other quantities are unchecked. No measured shift was compared for Be. Measured with Y alone, in other stacks: −0.14 V for 0.1 nm of its oxide, and −0.22 V for 0.7 nm (Zheng et al., IEEE Transactions on Electron Devices, 2022).", "limits": "There is no silicon channel, gate metal or fixed charge, and the layer was put at the interface by hand. The potentials have no explicit long-range electrostatics. PET-MAD's energies favour large dipoles more than r²SCAN's do, so it probably exaggerates differences between layers. The slab's free faces can set its gap. The melt's height is fixed by an assumed volume for each oxide, which the added thickness mostly repeats.", "note": "This is one small glass. Its step scatters from glass to glass by 0.6 to 1.2 V, depending on the layer, so only the mean of many is a prediction. A state's shares are as the DFT code divides it among the atoms, and another division would give other shares.", "zero_of_the_shifts": "The blank only adds HfO₂ to HfO₂, which should shift nothing, yet its vacuum step lies 0.26 ± 0.05 V from that of the stack with no layer, for an unknown cause. So the zero of these shifts is unsure by about that much, and those from the blank were mostly more negative than the measured ones. This layer's mean shift is negative from the blank and positive from the stack with no layer, so the calculation doesn't show which way it moves a threshold.", "threshold_shift_of_all_cells_V": {"mean": -0.084, "standard_error": 0.073, "cells": 128, "mean_from_the_stack_with_no_layer": 0.18}, "r2SCAN": {"vacuum_step_hafnia_less_silica_eV": 0.763, "slab_gap_eV": 4.532, "highest_filled_state_shares": {"Si": 0.0, "O": 0.93, "Hf": 0.06, "Be": 0.0, "Y": 0.0}, "lowest_empty_state_shares": {"Si": 0.15, "O": 0.63, "Hf": 0.18, "Be": 0.02, "Y": 0.03}, "threshold_shift_V": -1.159, "largest_force_left_eV_per_angstrom": 0.076, "dopants": {"Be": {"effective_coordination_number": 3.65, "oxygen_bond_angstrom": 1.619, "share_of_its_oxygens_on_Si": 0.27, "share_of_its_oxygens_on_Hf": 0.73}, "Y": {"effective_coordination_number": 5.33, "oxygen_bond_angstrom": 2.274, "share_of_its_oxygens_on_Si": 0.5, "share_of_its_oxygens_on_Hf": 0.5}}, "Si_O_Si_bridges": 44, "oxygens_on_one_Si": 8, "O_O_bonds": 0}, "structure_from_the_learned_potentials": {"cell_angstrom": [10.5, 10.5, 29.0], "elements": "Si O O Si Si Si Si O O Si Si O Si O O O O O O Si O O Si O O O O Si O Si O Si O O O O O O Si O O O Si O Si O Si Si O Si O Si Si O O Si O O O O O O O Si O Si O O O O O O O O O O Hf O O O O O O Hf Hf O Hf Hf Hf Hf O Hf O O Hf Hf Hf O O O O O O Hf Hf O O O O O O O Hf O O Hf O O O O O Hf O Hf O O O O O O O Hf O Hf O Hf Hf O O O Hf O Hf Hf Be Be O O Be O O O Be O Y Y O O Be Be O", "tags": "11100111110010101000110110011010100010101011100001110010100110110111010111121121121111111211121121112122112111212211122121112212122112112111221111111111111111111", "positions_angstrom": [[0.415, 10.216, 11.251], [2.051, 3.252, 12.765], [9.777, 0.011, 12.398], [3.596, 3.694, 6.663], [5.059, 10.08, 8.483], [8.987, 3.806, 11.999], [4.523, 5.914, 11.613], [7.922, 3.561, 10.837], [1.961, 4.756, 14.704], [8.967, 6.62, 13.13], [6.963, 6.134, 8.25], [6.933, 4.547, 8.541], [9.508, 1.07, 13.58], [4.485, 0.013, 5.272], [8.568, 5.07, 12.912], [4.47, 0.942, 7.786], [0.888, 8.653, 11.384], [0.477, 1.61, 7.93], [4.698, 9.013, 7.335], [1.615, 8.083, 7.122], [3.353, 2.407, 10.596], [10.244, 5.843, 9.384], [4.222, 6.594, 6.616], [1.601, 0.785, 11.574], [10.405, 4.02, 11.299], [10.227, 4.294, 7.272], [6.672, 10.283, 8.649], [4.678, 8.882, 11.225], [2.449, 7.515, 13.253], [5.058, 1.201, 6.269], [1.61, 5.988, 11.145], [3.952, 9.093, 5.871], [10.202, 10.49, 9.817], [4.401, 7.62, 5.335], [2.312, 8.982, 5.912], [0.42, 6.954, 7.049], [3.995, 5.309, 13.007], [8.428, 6.353, 7.548], [4.324, 3.378, 9.748], [5.656, 6.439, 7.358], [0.906, 8.259, 15.186], [4.059, 3.789, 8.21], [2.65, 1.972, 11.997], [4.406, 4.842, 10.443], [7.184, 3.234, 9.443], [4.502, 2.638, 5.819], [7.608, 0.792, 7.75], [0.862, 3.185, 7.747], [8.03, 2.126, 8.622], [7.008, 7.361, 11.153], [1.135, 1.41, 16.912], [0.749, 4.899, 10.243], [9.959, 5.845, 7.788], [2.048, 3.235, 6.646], [8.455, 7.454, 11.836], [10.395, 0.1, 8.183], [6.972, 6.999, 9.605], [1.39, 3.783, 9.173], [3.802, 5.15, 6.014], [4.349, 9.732, 9.888], [4.22, 9.548, 12.581], [8.996, 0.065, 7.321], [8.136, 7.073, 14.461], [4.017, 0.018, 13.857], [0.916, 9.347, 7.922], [1.311, 7.283, 12.186], [5.751, 2.616, 9.822], [4.072, 7.379, 11.048], [6.688, 1.162, 6.434], [0.057, 6.734, 13.139], [2.917, 7.122, 7.53], [6.132, 6.227, 11.988], [6.795, 4.47, 18.326], [1.487, 3.585, 19.09], [3.283, 7.735, 20.084], [6.744, 0.215, 23.728], [4.878, 3.817, 17.473], [6.824, 10.252, 16.997], [8.674, 5.992, 22.088], [7.909, 4.713, 15.779], [3.667, 1.433, 13.158], [9.938, 3.951, 21.346], [3.136, 2.915, 16.682], [8.391, 0.856, 17.934], [8.699, 4.051, 17.68], [0.321, 4.163, 16.651], [2.788, 1.168, 18.115], [5.947, 6.49, 18.743], [0.248, 2.341, 20.366], [5.271, 5.792, 22.597], [9.013, 7.408, 19.935], [5.618, 2.178, 20.742], [4.723, 7.854, 17.758], [3.584, 9.383, 22.556], [5.672, 10.024, 18.844], [10.302, 5.87, 20.773], [7.61, 7.57, 21.381], [8.703, 2.316, 16.532], [0.336, 1.236, 14.53], [2.151, 9.673, 17.448], [6.656, 4.793, 23.571], [9.226, 2.463, 18.952], [0.376, 7.492, 21.852], [5.504, 9.834, 22.537], [1.425, 2.932, 15.6], [6.495, 8.328, 19.656], [7.418, 2.658, 21.638], [6.215, 6.082, 20.765], [9.101, 2.61, 13.109], [4.166, 2.622, 19.236], [1.996, 2.455, 21.472], [9.942, 5.204, 18.823], [2.748, 0.526, 21.3], [6.069, 7.862, 22.708], [6.304, 3.611, 13.694], [9.367, 8.041, 17.978], [4.24, 5.204, 18.932], [6.389, 0.247, 20.92], [4.63, 4.078, 21.574], [4.465, 0.408, 17.341], [3.517, 6.523, 23.099], [3.012, 4.17, 20.367], [9.822, 6.67, 16.466], [0.885, 10.094, 15.927], [8.552, 9.249, 21.999], [9.896, 0.783, 21.443], [0.653, 8.133, 18.986], [8.908, 2.379, 23.677], [4.998, 5.473, 16.367], [1.844, 5.618, 21.065], [4.464, 1.269, 22.124], [7.374, 2.699, 14.948], [9.495, 9.694, 16.62], [8.186, 0.907, 22.558], [3.924, 0.018, 19.734], [10.21, 9.262, 20.766], [8.31, 4.034, 22.772], [9.054, 9.877, 19.106], [1.441, 0.804, 19.606], [6.653, 1.385, 18.9], [2.467, 7.65, 21.855], [1.462, 9.582, 21.604], [2.614, 7.832, 18.236], [1.218, 6.29, 15.786], [5.496, 0.8, 16.287], [0.871, 4.734, 18.156], [5.536, 7.696, 15.064], [2.744, 9.926, 14.68], [2.478, 8.29, 14.622], [3.003, 7.366, 15.912], [5.912, 2.381, 16.269], [8.124, 0.708, 14.352], [4.569, 7.183, 16.208], [6.299, 8.782, 11.368], [6.017, 5.621, 14.354], [7.065, 9.135, 15.152], [1.767, 6.021, 17.706], [5.353, 0.161, 14.779], [8.341, 6.318, 16.022], [2.7, 4.51, 13.363], [7.565, 7.071, 17.33]]}, "structure_after_r2SCAN": {"cell_angstrom": [10.5, 10.5, 29.0], "elements": "Si O O Si Si Si Si O O Si Si O Si O O O O O O Si O O Si O O O O Si O Si O Si O O O O O O Si O O O Si O Si O Si Si O Si O Si Si O O Si O O O O O O O Si O Si O O O O O O O O O O Hf O O O O O O Hf Hf O Hf Hf Hf Hf O Hf O O Hf Hf Hf O O O O O O Hf Hf O O O O O O O Hf O O Hf O O O O O Hf O Hf O O O O O O O Hf O Hf O Hf Hf O O O Hf O Hf Hf Be Be O O Be O O O Be O Y Y O O Be Be O", "tags": "11100111110010101000110110011010100010101011100001110010100110110111010111121121121111111211121121112122112111212211122121112212122112112111221111111111111111111", "positions_angstrom": [[0.382, 10.149, 11.209], [1.996, 3.197, 12.671], [9.716, -0.095, 12.322], [3.596, 3.694, 6.663], [5.059, 10.08, 8.483], [8.954, 3.755, 11.961], [4.485, 5.879, 11.584], [7.877, 3.568, 10.811], [1.871, 4.678, 14.604], [8.921, 6.566, 13.068], [6.963, 6.134, 8.25], [6.933, 4.547, 8.541], [9.406, 0.977, 13.481], [4.485, 0.013, 5.272], [8.557, 5.007, 12.884], [4.47, 0.942, 7.786], [0.861, 8.591, 11.302], [0.477, 1.61, 7.93], [4.698, 9.013, 7.335], [1.615, 8.083, 7.122], [3.333, 2.342, 10.545], [10.232, 5.835, 9.38], [4.222, 6.594, 6.616], [1.566, 0.719, 11.505], [10.367, 3.972, 11.251], [10.227, 4.294, 7.272], [6.672, 10.283, 8.649], [4.639, 8.839, 11.195], [2.412, 7.475, 13.192], [5.058, 1.201, 6.269], [1.599, 5.944, 11.12], [3.952, 9.093, 5.871], [10.162, 10.464, 9.79], [4.401, 7.62, 5.335], [2.312, 8.982, 5.912], [0.42, 6.954, 7.049], [3.937, 5.26, 12.956], [8.428, 6.353, 7.548], [4.308, 3.339, 9.74], [5.656, 6.439, 7.358], [0.809, 8.171, 15.086], [4.059, 3.789, 8.21], [2.606, 1.909, 11.938], [4.391, 4.799, 10.423], [7.158, 3.224, 9.428], [4.502, 2.638, 5.819], [7.608, 0.792, 7.75], [0.862, 3.185, 7.747], [8.03, 2.126, 8.622], [6.961, 7.339, 11.135], [1.031, 1.32, 16.777], [0.724, 4.873, 10.235], [9.959, 5.845, 7.788], [2.048, 3.235, 6.646], [8.43, 7.39, 11.762], [10.395, 0.1, 8.183], [6.932, 7.03, 9.573], [1.39, 3.783, 9.173], [3.802, 5.15, 6.014], [4.34, 9.715, 9.868], [4.105, 9.491, 12.516], [8.996, 0.065, 7.321], [8.053, 7.008, 14.368], [3.918, -0.055, 13.8], [0.916, 9.347, 7.922], [1.272, 7.24, 12.142], [5.735, 2.58, 9.788], [4.056, 7.334, 10.974], [6.688, 1.162, 6.434], [0.01, 6.685, 13.07], [2.917, 7.122, 7.53], [6.096, 6.189, 11.947], [6.679, 4.327, 18.186], [1.361, 3.425, 18.928], [3.165, 7.588, 19.95], [6.605, 0.059, 23.584], [4.753, 3.685, 17.358], [6.696, 10.132, 16.882], [8.535, 5.835, 21.943], [7.796, 4.62, 15.656], [3.594, 1.374, 13.116], [9.799, 3.795, 21.202], [3.036, 2.812, 16.529], [8.262, 0.731, 17.812], [8.582, 3.919, 17.548], [0.204, 4.048, 16.508], [2.669, 1.055, 17.989], [5.804, 6.346, 18.61], [0.112, 2.186, 20.233], [5.133, 5.635, 22.453], [8.883, 7.252, 19.794], [5.48, 2.036, 20.606], [4.602, 7.748, 17.647], [3.446, 9.227, 22.411], [5.54, 9.874, 18.716], [10.163, 5.715, 20.643], [7.472, 7.413, 21.237], [8.569, 2.196, 16.391], [0.231, 1.143, 14.418], [2.014, 9.562, 17.33], [6.518, 4.637, 23.427], [9.097, 2.324, 18.813], [0.238, 7.336, 21.707], [5.365, 9.678, 22.393], [1.329, 2.832, 15.472], [6.377, 8.178, 19.517], [7.279, 2.502, 21.494], [6.082, 5.921, 20.614], [9.035, 2.516, 13.006], [4.03, 2.485, 19.093], [1.857, 2.298, 21.328], [9.821, 5.059, 18.683], [2.61, 0.37, 21.156], [5.931, 7.706, 22.563], [6.238, 3.538, 13.563], [9.217, 7.92, 17.86], [4.113, 5.058, 18.811], [6.251, 0.091, 20.776], [4.491, 3.922, 21.43], [4.338, 0.292, 17.208], [3.379, 6.367, 22.955], [2.869, 4.015, 20.232], [9.72, 6.56, 16.343], [0.751, 10.001, 15.826], [8.414, 9.093, 21.854], [9.758, 0.627, 21.298], [0.515, 8.007, 18.837], [8.77, 2.222, 23.533], [4.893, 5.374, 16.281], [1.706, 5.461, 20.921], [4.326, 1.113, 21.98], [7.234, 2.562, 14.825], [9.358, 9.588, 16.49], [8.047, 0.751, 22.414], [3.793, -0.123, 19.589], [10.073, 9.114, 20.637], [8.172, 3.878, 22.628], [8.906, 9.741, 18.975], [1.309, 0.662, 19.466], [6.516, 1.264, 18.769], [2.329, 7.494, 21.711], [1.324, 9.425, 21.459], [2.479, 7.719, 18.114], [1.114, 6.189, 15.685], [5.4, 0.676, 16.192], [0.745, 4.595, 18.015], [5.417, 7.602, 14.955], [2.642, 9.858, 14.607], [2.381, 8.222, 14.571], [2.89, 7.276, 15.834], [5.789, 2.261, 16.143], [8.011, 0.598, 14.208], [4.454, 7.096, 16.106], [6.258, 8.757, 11.39], [5.967, 5.524, 14.321], [6.965, 9.022, 15.055], [1.648, 5.892, 17.597], [5.274, 0.063, 14.681], [8.248, 6.216, 15.921], [2.645, 4.45, 13.295], [7.443, 6.95, 17.181]]}, "run_times": ["melt and quench of 2 cells with the learned potential PET-MAD, 64 runs (161 atoms): 2,073 to 7,025 s each on 4 vCPUs (AMD EPYC, Intel Xeon).", "r²SCAN relaxation, 128 runs (161 atoms): 112 to 794 s each on 16 vCPUs (AMD EPYC, Intel Xeon).", "HSE06 single point, 4 runs (161 atoms): 350 to 705 s each on 16 vCPUs (AMD EPYC, Intel Xeon)."]}